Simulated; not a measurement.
{"formula": "ZrTiMnIr", "space_group": "F-43m", "property": "Bader charges", "method": {"name": "r²SCAN, with Bader's analysis of the density", "program": "our DFT code", "known_error": "In our tests on over 100 crystals, our DFT code's and VASP's mean charges of an element differed by 0.01 e in the median, and by about 0.3 e at most, in perchlorates, where our DFT code's match a calculation with all the electrons."}, "notes": ["A Bader charge is not an oxidation state: in a salt it's usually smaller, and in an alloy it also counts how the atoms share the space.", "Our own script averages the atoms' charges, and gives any maximum of the density on a bond between two like atoms of a non-metal or metalloid to those atoms.", "Electrons between the atoms, as in an electride, count as an atom's unless the density has a maximum there.", "The values leave out spin–orbit coupling."], "caution": "The crystal's structure or ground state is in some doubt; see the notes after the results.", "values": {"mean_charges_e": {"Zr": 1.54, "Ti": 1.41, "Mn": -0.54, "Ir": -2.42}, "mean_basin_volumes_Å3": {"Zr": 12.4, "Ti": 9.8, "Mn": 15.2, "Ir": 24.6}}, "structure": {"cell": {"a": 6.28}, "sites": [["Zr", "4a", 0, 0, 0], ["Ti", "4b", 0.5, 0.5, 0.5], ["Mn", "4c", 0.25, 0.25, 0.25], ["Ir", "4d", 0.75, 0.75, 0.75]], "relaxed_in": "r²SCAN", "starting_structure": "a calculated one from the Alexandria database"}, "ground_state": {"method": "r²SCAN", "program": "our DFT code", "energy_above_hull_meV_per_atom": 131, "magnetic_order": "none", "kind_of_order_is_decided_in_this_method": false}, "notes_on_the_results": {"notes": ["The remaining notes are on the crystal's structure and ground state.", "A rougher run with a net moment of 1 μB held in the primitive cell lay 7.7 meV per atom lower, so a state with moments probably lies lower."]}, "run_times": {"this_property": ["Our DFT code, r²SCAN single point with Bader charges (4 atoms, 15×15×15 k-mesh): 34 s on 4 vCPUs (Intel Xeon)."]}}